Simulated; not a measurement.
{"formula": "KHgPdF6", "space_group": "C2", "property": "band gap", "method": {"name": "HSE06, without phonons or spin–orbit coupling", "program": "dft", "known_error": "In our one test on a magnet of a 4d or 5d metal HSE06's gap was about 2 eV wider than the measured one, and in 44 magnetic insulators of 3d metals it missed by 0.7 eV on average."}, "notes": ["Excitations within a partly filled d shell can absorb light far below this gap.", "Spin–orbit coupling, which is left out, may change this gap.", "Coordinates of k are in the reciprocal axes of the conventional cell.", "The remaining notes are on the crystal's structure and ground state.", "r²SCAN can choose the wrong magnetic order, or give one to a crystal that really has none."], "caution": "The crystal's structure or ground state is in some doubt; see the notes after the results.", "structure": {"cell": {"a": 6.085, "b": 9.732, "c": 5.4, "beta": 91.84}, "sites": [["K", "2a", 0, 0, 0], ["Hg", "2b", 0, 0.6773, 0.5], ["Pd", "2b", 0, 0.3311, 0.5], ["F", "4c", 0.1413, 0.4793, 0.6939], ["F", "4c", 0.1521, 0.1887, 0.6965], ["F", "4c", 0.2086, 0.8198, 0.7264]], "relaxed_in": "r²SCAN", "starting_structure": "a calculated one from the Alexandria database"}, "values": {"band_gap_eV": 3.07, "gap_type": "direct", "valence_top_at": "zone-boundary point k = (0, 1, 0.5)", "conduction_bottom_at": "zone-boundary point k = (0, 1, 0.5)", "least_direct_gap_eV": 3.07, "band_gap_with_spin_orbit_eV": null, "sizes_of_the_largest_moments_within_atomic_spheres_μB": {"Pd": 0.62, "F": 0.11}}, "ground_state": {"method": "r²SCAN", "program": "dft", "energy_above_hull_meV_per_atom": 68, "band_gap_eV": 1.32, "band_gap_with_spin_orbit_eV": 1.31, "magnetic_order": "ferromagnetic", "kind_of_order_is_decided_in_this_method": false}, "notes_on_the_results": {"notes": ["Both edges belong to the majority spin.", "The valence bands are as high at the zone-boundary point k = (0, 0, 0.5), to within 0.01 eV.", "HSE06 with spin–orbit coupling isn't set up here for magnets. The change that the coupling makes in r²SCAN would leave a gap of 3.06 eV, but what it does to this partly filled shell there needn't hold in HSE06.", "The remaining notes are on the crystal's structure and ground state.", "The magnetic order is undecided, since the lowest states are too close to rank with confidence."]}, "run_times": {"this_property": ["HSE06 single point with band energies (9 atoms, 60 k-points, bands at 5 k-points, spin-polarised): 40 s on 16 vCPUs (Intel Xeon)."]}}